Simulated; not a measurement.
{"formula": "CuGaO2", "space_group": "R-3m", "property": "the optical frequencies, with the atoms that move in each", "method": {"name": "lattice dynamics at Γ, starting from the crystal as relaxed in PBEsol", "program": "our DFT code", "run_in": "PBEsol", "as_run": ["Our DFT code calculated the vibrations at Γ by perturbation theory in PBEsol, for the relaxed crystal."], "in_general": "The harmonic frequencies at the zone centre of the primitive cell are calculated in the ground state's own method and magnetic order, for a metal or an insulator. They leave out the longitudinal shift, anharmonicity and the rest of the zone, so they can't show that a crystal is stable. Against 15 or more crystals' measurements, r²SCAN's and HSE06's highest frequency was typically 2 or 3% off, more if soft. Our DFT code gives the force constants, or VASP the forces on displaced atoms, from which our own scripts take them. The scripts impose the crystal's symmetry and the acoustic sum rule, and find the modes."}, "notes": ["Our DFT code calculated the vibrations at Γ by perturbation theory in PBEsol, for the relaxed crystal."], "structure": {"cell": {"a": 2.971, "c": 17.11}, "sites": [["Cu", "3a", 0, 0, 0], ["Ga", "3b", 0, 0, 0.5], ["O", "6c", 0, 0, 0.1076]], "relaxed_in": "PBEsol", "starting_structure": "a calculated one from the Materials Project"}, "values": {"lowest_optical_vibration_at_Γ_in_cm⁻¹": 131, "highest_vibration_at_Γ_without_the_longitudinal_shift_in_cm⁻¹": 705}, "notes_on_the_results": {"notes": ["Optical vibrations at Γ in cm⁻¹, each with the element that has the largest share of its kinetic energy: 131 (×2, 60% Cu), 342 (53% Ga), 360 (×2, 100% O), 381 (×2, 76% O), 620 (79% O), 705 (100% O). In a polar crystal these are the transverse frequencies.", "Each element's frequency in cm⁻¹, if one of its atoms moved in every primitive cell, all in step, with the other atoms held, as a root mean square over sites and directions: Cu 215, Ga 230 and O 462. That leaves out the forces between an atom and its own copies, the nearest 3.0 Å away, so an atom that moved alone could be far faster. The root mean square of all the frequencies at Γ, with the three acoustic ones as zero, is 363 cm⁻¹."]}, "run_times": {"this_calculation": ["Our DFT code, PBEsol DFPT Γ-point phonons with their ground state (4 atoms, 432 k-points): 32 s on 4 vCPUs (AMD EPYC)."]}}